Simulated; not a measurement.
{"formula": "Nb3Sb2Te5", "space_group": "I-43m", "property": "point defect", "of": {"defect": "Br on Te's site", "site": ["Te", "12d", 0.25, 0.5, 0]}, "method": {"name": "HSE06 supercell at one k-point, with the atoms held where r²SCAN left them after a search in PBEsol, and corrected for its size", "program": "VASP 6.6.1, with our DFT code for the band gap and the permittivities, and pydefect 0.10.1 for the correction", "known_error": "Twenty donors' levels were 0.13 eV from measured ones on average, but the eight deeper than 0.1 eV were 0.3 off and the worst 1.2."}, "notes": ["Only the nearest neighbours are listed, so longer bonds may be left out."], "caution": "Some of these results are doubtful; see the notes after them.", "values": {"host_band_gap_eV": 1.25, "stable_charges": [1, 0], "transition_levels": [{"charges": "+1/0", "above_valence_band_eV": null, "below_conduction_band_eV": null}]}, "structure": {"cell": {"a": 9.892}, "sites": [["Nb", "12e", 0.3429, 0, 0], ["Sb", "8c", 0.1659, 0.1659, 0.1659], ["Te", "8c", 0.3368, 0.3368, 0.3368], ["Te", "12d", 0.25, 0.5, 0]], "relaxed_in": "r²SCAN", "starting_structure": "a calculated one from the Materials Project"}, "ground_state": {"method": "r²SCAN", "program": "our DFT code", "energy_above_hull_meV_per_atom": 6, "magnetic_order": "none"}, "notes_on_the_results": {"notes": ["Charges from +1 to −1 were calculated, in a supercell of 60 atoms whose images lie 9.9 Å apart. There, at one mean-value k-point, away from Γ, VASP relaxed nine defect structures with PBEsol, and then, with r²SCAN, the best at each charge that the defect held. A relaxation stops, often at its first step in the second functional, once it is predicted to gain under 4 meV more in the first or 8 meV in the second, and that gain is counted. One that runs out of steps may have up to 50 meV left. The size correction (after Kumagai and Oba) uses a static permittivity of 24. Of two sites it is on the one that is lowest at a charge of +1, by 0.22 eV in PBEsol. Its other charges were started only there, and on another site its levels may differ.", "VASP then ran HSE06 on three of the defect's structures and on the perfect cell, with the atoms held. Those are the states that were stable in r²SCAN or might become so, and the hybrid hasn't tested any other charge. The valence-band top is the perfect cell's highest level, moved by r²SCAN's step from its k-point to the true top, and the gap of 1.2 eV is HSE06's by our DFT code. These values leave out spin–orbit coupling, which narrows the ground state's gap by 0.08 eV.", "A carrier is widely spread in the hybrid. In so small a cell its exchange with itself and the size correction then make its level too deep, so that isn't settled.", "As the Fermi level rises through the gap, the defect's charge goes from +1 to 0. (+1/0) isn't settled, and came out 1.21 eV above the valence-band top and 0.04 eV below the conduction-band bottom. No negative state was found to be stable in the gap (though the crossing (0/−1) lies only 0.03 eV inside the conduction band).", "Counting from the valence-band top, the study from r²SCAN's energies, in the same gap, has (+1/0) at 1.18 eV.", "At a charge of +1, it has 4 Nb at 2.90 to 2.93 Å and 4 Te at 3.48 to 3.51 Å, where Te had 4 Nb at 2.92 Å and 4 Te at 3.50 Å. At a charge of 0, with one unpaired electron and 41% of the atoms' spin on two Nb, it has 4 Nb at 2.90 to 3.00 Å and 4 Te at 3.46 to 3.51 Å, where Te had 4 Nb at 2.92 Å and 4 Te at 3.50 Å.", "At a charge of 0 a carrier has a wide orbital, which in so small a cell gains up to 0.09 eV too much by exchange with itself, so it may be bound that much less.", "At a charge of −1 the extra electrons spread widely from each of the search's usual starting structures that settled in PBEsol, whose conduction band lies too low. So three distorted starting structures were relaxed again at a k-point where that band lies 0.17 eV higher. The lowest structure that kept those electrons localised gave no such state back at the usual k-point, with its atoms held. A DX centre isn't ruled out.", "The remaining notes are on the crystal's structure and ground state.", "Without spin–orbit coupling, a narrow gap in r²SCAN of a compound of Sb, Te, Hg or Tl can be too wide as well as too narrow."]}, "run_times": {"this_property": ["Our DFT code, HSE06 single point with band energies (20 atoms, 32 k-points, bands at 4 k-points): 3.6 min on 16 vCPUs (AMD EPYC).", "Our DFT code, r²SCAN single point with band energies (20 atoms, 4×4×4 k-mesh, bands at 4 k-points): 28 s on 4 vCPUs (AMD EPYC).", "Our DFT code, r²SCAN DFPT Γ-point phonons, permittivity and Born charges with their ground state (20 atoms, 4×4×4 k-mesh, further k-points of its own for the field's response): 3.5 min on 16 vCPUs (AMD EPYC).", "pydefect, finite-size charge corrections, 11 runs: 2 to 3 s each on 4 vCPUs, summing to 26 s.", "Its runs, timed or not, include those on the perfect crystal, and the semilocal search for the defect's structures."]}}